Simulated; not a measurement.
{"formula": "Cs2ReCl6", "space_group": "Fm-3m", "property": "phonon spectrum", "method": {"name": "harmonic phonons by finite displacements in r²SCAN+rVV10", "program": "The DFT code for the forces and phonopy 4.13 for the interpolation, with our own scripts for the force constants and sums", "known_error": "In our tests of r²SCAN on magnetic insulators, mostly with a U, the highest optical frequency at Γ, without any longitudinal shift, was typically 1% from the measured one and at worst 35% (17 crystals), and the entropy, which lacks the spins' part, up to 22% too low (4)."}, "notes": ["The force constants are from frozen waves at 4 distinct wavevectors, on a superlattice that is at least 14 Å across.", "Its magnetic state has less symmetry than its space group, as has any distortion that comes with it, which can split modes, and where it makes two kinds of one named point, the softer is listed.", "The LO–TO splitting is from Born charges and ε∞ found by perturbation theory with PBEsol+U, on the crystal as relaxed in PBEsol+U, with a U of 2.5 eV on Re, so the longitudinal modes and the highest frequency are less sure than the rest.", "The sums over the modes are given whether or not the crystal survives to each temperature, and leave out anharmonicity, thermal expansion and the spins' part.", "An instability between the calculated wavevectors could be missed, as could a weak one to a uniform strain.", "The Debye temperature is that of a Debye spectrum with the same mean frequency, and can lie far from the usual one, which rests on the sound waves.", "The dispersion's lines are in the reciprocal axes of the conventional cell, and run from Γ up to the wave that doubles the primitive cell. A point with * is interpolated, which is least sure for the lowest branches, and can make a real mode imaginary. At ζ = 0 the longitudinal modes have their shift for that direction. The moments make some equivalent directions unlike. Each line is only one of those, and its indices don't say which.", "The values leave out spin–orbit coupling.", "The remaining notes are on the crystal's structure and ground state.", "Without a U, the gap in r²SCAN+rVV10 of a compound with moments on an open d shell can be several times too narrow.", "The magnetic orders were compared without spin–orbit coupling, which is strong on Re, and can change which is lowest.", "r²SCAN+rVV10 can choose the wrong magnetic order, or give one to a crystal that really has none."], "values": {"has_imaginary_modes": false, "highest_frequency_cm-1": 341, "optical_frequencies_at_gamma_cm-1": [57, 57, 57, 70, 70, 70, 77, 77, 77, 139, 139, 139, 172, 172, 172, 173, 173, 174, 286, 286, 300, 300, 300, 341], "frequencies_at_zone_boundary_cm-1": {"L": [29, 29, 51, 51, 58, 62, 69, 69, 69, 83, 88, 88, 136, 142, 142, 170, 170, 171, 171, 174, 177, 290, 290, 291, 292, 323, 339], "X": [41, 41, 49, 49, 57, 58, 69, 69, 74, 79, 93, 93, 140, 140, 141, 169, 169, 171, 171, 175, 176, 286, 298, 299, 299, 303, 338]}, "dispersion_cm-1": {"(ζ, 0, 0)": {"ζ = 0": [0, 0, 0, 57, 57, 57, 70, 70, 77, 77, 77, 80, 139, 139, 139, 172, 172, 173, 173, 174, 179, 286, 286, 300, 300, 319, 341], "ζ = 1/2*": [25, 26, 40, 55, 55, 57, 68, 68, 77, 78, 86, 86, 139, 140, 140, 170, 171, 172, 172, 175, 177, 286, 290, 300, 300, 313, 340], "ζ = 1": [41, 41, 49, 49, 57, 58, 69, 69, 74, 79, 93, 93, 140, 140, 141, 169, 169, 171, 171, 175, 176, 286, 298, 299, 299, 303, 338]}, "(ζ, ζ, 0)": {"ζ = 0": [0, 0, 0, 57, 57, 57, 70, 70, 77, 77, 77, 80, 139, 139, 139, 172, 172, 173, 173, 174, 179, 286, 286, 300, 300, 319, 341], "ζ = 1/2*": [28, 37, 49, 52, 53, 63, 66, 69, 71, 84, 88, 88, 138, 140, 142, 170, 170, 171, 172, 174, 177, 288, 290, 292, 300, 317, 339], "ζ = 1": [41, 41, 49, 49, 57, 58, 69, 69, 74, 79, 93, 93, 140, 140, 141, 169, 169, 171, 171, 175, 176, 286, 298, 299, 299, 303, 338]}, "(ζ, ζ, ζ)": {"ζ = 0": [0, 0, 0, 57, 57, 57, 70, 70, 77, 77, 77, 80, 139, 139, 139, 172, 172, 173, 173, 174, 179, 286, 286, 300, 300, 319, 341], "ζ = 1/4*": [19, 19, 38, 55, 55, 59, 68, 68, 76, 80, 83, 83, 138, 140, 140, 171, 171, 173, 173, 174, 178, 287, 287, 297, 297, 321, 340], "ζ = 1/2": [29, 29, 51, 51, 58, 62, 69, 69, 69, 83, 88, 88, 136, 142, 142, 170, 170, 171, 171, 174, 177, 290, 290, 291, 292, 323, 339]}}, "density_of_states": {"bin_width_cm-1": 20, "percent_of_modes": [1, 6, 14, 14, 10, 0, 4, 7, 22, 0, 0, 0, 0, 0, 14, 4, 4, 0]}, "mean_frequency_cm-1": 149, "mean_frequency_by_element_cm-1": {"Cs": 60, "Re": 134, "Cl": 181}, "debye_temperature_of_the_mean_frequency_K": 286, "widest_gap_cm-1": 107, "branch_groups": [{"branches": 12, "range_cm-1": [0, 94], "kinetic_energy_percent": {"Cs": 49, "Cl": 36, "Re": 14}}, {"branches": 3, "range_cm-1": [136, 142], "kinetic_energy_percent": {"Cl": 99}}, {"branches": 6, "range_cm-1": [169, 179], "kinetic_energy_percent": {"Cl": 90}}, {"branches": 5, "range_cm-1": [286, 323], "kinetic_energy_percent": {"Cl": 86, "Re": 14}}, {"branches": 1, "range_cm-1": [338, 341], "kinetic_energy_percent": {"Cl": 100}}], "zero_point_energy_meV_per_atom": 27.7, "vibrational_free_energy_meV_per_atom": {"50 K": 26, "100 K": 20, "200 K": -5, "298 K": -41, "600 K": -194, "1000 K": -457}, "vibrational_entropy_J_per_K_mol_atoms": {"50 K": 7.2, "100 K": 16.8, "200 K": 30.5, "298 K": 39.7, "600 K": 56.6, "1000 K": 69.2}, "isochoric_heat_capacity_J_per_K_mol_atoms": {"50 K": 10.3, "100 K": 17.1, "200 K": 22.1, "298 K": 23.5, "600 K": 24.6, "1000 K": 24.8}, "isochoric_specific_heat_at_298_K_J_per_g_K": 0.319, "mean_on_site_force_constant_N_per_m": {"Cs": 31, "Re": 321, "Cl": 85}, "rms_displacement_along_one_axis_at_298_K_Å": {"Cs": 0.151, "Re": 0.125, "Cl": 0.15}, "rms_displacement_along_one_axis_at_0_K_Å": {"Cs": 0.049, "Re": 0.037, "Cl": 0.061}}, "structure": {"cell": {"a": 10.168}, "sites": [["Cs", "8c", 0.25, 0.25, 0.25], ["Re", "4a", 0, 0, 0], ["Cl", "24e", 0.233, 0, 0]], "relaxed_in": "r²SCAN+rVV10", "starting_structure": "a measured one from the Crystallography Open Database"}, "ground_state": {"method": "r²SCAN+rVV10", "program": "dft", "energy_above_hull_meV_per_atom": 0, "magnetic_order": "antiferromagnetic"}, "notes_on_the_results": {"notes": ["The optical frequencies at Γ are without the shift of the longitudinal modes, which takes none above the highest.", "The zone's boundary is listed only where a wave doubles the cell. The softest mode there has 36% of its kinetic energy on Cs, 33% on Re and 31% on Cl, and moves the atoms mostly across the wavevector.", "The forces are those of its calculated antiferromagnetic order at 0 K."]}, "run_times": {"this_property": ["r²SCAN+rVV10 single point, 26 runs (spin-polarised): from 11 s (18 atoms, 64 k-points) to 44 s (36 atoms, 32 k-points) on 16 vCPUs (AMD EPYC), summing to 13 min.", "PBEsol+U single point, 2 runs (18 atoms, spin-polarised): 13 s (36 k-points) and 29 s (72 k-points) on 4 vCPUs (AMD EPYC).", "PBEsol+U relaxation (18 atoms, 36 k-points, spin-polarised, 5 steps): 13 s on 16 vCPUs (AMD EPYC).", "PBEsol+U single point with band energies, 2 runs (18 atoms, 72 k-points, spin-polarised): 14 s (bands at 29 k-points) and 14 s (bands at 13 k-points) on 16 vCPUs (AMD EPYC).", "PBEsol+U DFPT permittivity and Born charges with their ground state (18 atoms, 36 k-points, further k-points of its own for the field's response, spin-polarised): 31 s on 16 vCPUs (AMD EPYC).", "phonopy, phonon spectrum and thermal properties from given force constants (9 atoms): 2 s on 4 vCPUs (Intel Xeon).", "phonopy, phonon density of states from given force constants (9 atoms): 2 s on 4 vCPUs (Intel Xeon).", "phonopy, phonon dispersion from given force constants (9 atoms): 2 s on 4 vCPUs (Intel Xeon).", "Together these used 3.8 vCPU-hours."]}}